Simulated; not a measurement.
{"formula": "AlSnIrO6", "space_group": "P-31c", "property": "Mössbauer parameters", "of": {"nucleus": "119Sn"}, "method": {"name": "r²SCAN", "program": "dft", "known_error": "In our tests its isomer shifts missed 27 measured ones by 0.12 mm/s on average, and its splittings were typically a quarter off, and too large for tin(II)."}, "notes": ["The parameters are for atoms at rest. Velocities are for the γ ray of 23.87 keV. The splitting has the sign of eQVzz, for the excited level's tabulated quadrupole moment Q of −132 mb (Stone, IAEA, INDC(NDS)-0833, 2021).", "The hyperfine field rests on the calculated magnetic order, leaves out its orbital and dipolar parts, and isn't given as a value. At Sb in Pd₂MnSb it was 15% too large (Phys. Rev. C 13, OSTI 7362589).", "The isomer shift is against CaSnO₃ or SnO₂, from the density at the nucleus by a straight line that is fitted to the measured shifts of 27 sites. How well it ranks similar crystals hasn't been tested.", "Spin–orbit coupling is left out, which can move the gradients at and beside Sn and Ir. In our tests it moved some heavy elements' by next to nothing, and Bi's in Bi₂Se₃ by over half.", "The gradients are those of the magnetic state, whose order, uneven filling of the orbitals or slight distortion can give a site a gradient or an asymmetry that the structure's symmetry forbids.", "The remaining notes are on the crystal's structure and ground state.", "With spin–orbit coupling a gap in r²SCAN is usually too narrow, so it needn't be nearer the real one than the gap without.", "The magnetic orders were compared without spin–orbit coupling, which is strong on Ir, and can change which is lowest.", "r²SCAN can choose the wrong magnetic order, or give one to a crystal that really has none."], "caution": "The crystal's structure or ground state is in some doubt; see the notes after the results.", "structure": {"cell": {"a": 4.972, "c": 8.804}, "sites": [["Al", "2c", "1/3", "2/3", 0.25], ["Sn", "2b", 0, 0, 0], ["Ir", "2d", "2/3", "1/3", 0.25], ["O", "12i", 0.0107, 0.3532, 0.1328]], "relaxed_in": "r²SCAN", "starting_structure": "a calculated one from the Alexandria database"}, "values": {"sites": {"Sn": {"isomer_shift_mm_per_s": 0.17, "quadrupole_splitting_mm_per_s": 0.2, "Vzz_1e21_V_per_m2": -2.37, "asymmetry": 0, "Vzz_axis": "along c", "contact_hyperfine_field_T": null}}}, "ground_state": {"method": "r²SCAN", "program": "dft", "energy_above_hull_meV_per_atom": 84, "magnetic_order": "antiferromagnetic"}, "notes_on_the_results": {"notes": ["At Sn the calculation gives a contact hyperfine field of zero.", "By Löwdin's projections, Sn's valence shell holds 0.84 s and 1.40 p electrons, of which the p orbital along the axis of Vzz holds 0.49 electrons, and the two across it 0.46 each on average. These counts move charge from anions to cations, so they compare only between sites with like neighbours, and to about 0.03 electron. In our tests an imbalance of under 0.2 electron followed the gradient poorly. In a few test crystals an s electron was worth about +3.6 mm/s of shift, and a p electron −0.4.", "The remaining notes are on the crystal's structure and ground state.", "Without a U, the gap in r²SCAN of a compound with moments on an open d shell can be several times too narrow.", "By the formula's charges, its Ir has four 5d electrons, and in an octahedron spin–orbit coupling usually leaves such an ion with no moment (J = 0). So the real crystal may well have no moments on Ir, and no order of them. In our tests K₂OsBr₆ and Ba₂YIrO₆ kept their moments even with the coupling, though both are really non-magnetic (Warzanowski et al., doi:10.1103/PhysRevB.108.125120, 2023; and Hammerath et al., arXiv:1707.06027, 2017)."]}, "run_times": {"this_property": ["r²SCAN single point with electric field gradients (18 atoms, 320 k-points, spin-polarised): 26 s on 16 vCPUs (AMD EPYC).", "r²SCAN single point (18 atoms, 320 k-points, spin-polarised): 35 s on 16 vCPUs (AMD EPYC).", "Together these used 16 vCPU-minutes."]}}